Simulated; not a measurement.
{"formula": "BaAu2Sn2", "space_group": "P4/nmm", "property": "optical response and colour of a metal", "method": {"name": "r²SCAN", "program": "dft", "known_error": "In our tests on 21 metals, its reflectance near 633 nm missed the measured one by 4 percentage points in the median, but by 19 to 28 in copper, TiN and AuAl₂, and in an earlier test by 38 in VN."}, "notes": ["The spectrum is that of independent particles, without local fields or spin–orbit coupling. The free electrons' damping isn't calculated, but taken as 0.1 eV. The transitions between bands are smeared by 0.1 eV, and their lifetimes, which would smooth peaks and dips, are left out.", "A reflectance is a flat surface's at normal incidence, and the colour is that of its mirror reflection in daylight. They and ε are means over polarisations. The film is free-standing and has that mean ε, and the sunlight is AM1.5G. The sphere is far smaller than the wavelength, and a value for a range is a mean over photon energy.", "r²SCAN puts the filled d bands of Au too high, so any transitions from them begin too low, in a true metal by some tenths of an eV.", "The lowest plasmon is taken as the first energy at which ε₁ rises through zero with an ε₂ under 2, or under 5 if that zero is sharp. The strongest peak of energy loss can lie far higher. Over 8 eV ε₁ often grazes zero, so the plasmon can be many eV wide, and another zero could have counted. Its energy hasn't been tested against measurement."], "caution": "The crystal's structure or ground state is in some doubt; see the notes after the results.", "values": {"unscreened_plasma_energy_of_free_electrons_eV": 4.97, "least_unscreened_plasma_energy_over_polarisations_eV": 3.62, "polarisation_of_plasmon_and_onset": "across c", "lowest_plasmon_eV": 11.09, "interband_onset_eV": null, "reflectance_percent": {"450 nm": 49, "550 nm": 50, "633 nm": 55, "650 nm": 55}, "permittivity_at_633_nm": {"ε1": -4.7, "ε2": 14}, "interband_ε2": {"0.5 eV": 58, "0.75 eV": 27, "1 eV": 19, "1.25 eV": 20, "1.5 eV": 19, "2 eV": 14, "3 eV": 11, "5 eV": 6.5}, "plasmonic_quality_−ε1/ε2_at_633_nm": 0.33, "colour_CIELAB": {"L*": 77, "a*": 3, "b*": 2, "C*": 3}, "sunlight_absorbed_by_an_opaque_piece_percent": 39, "daylight_through_a_10_nm_film_percent": 34, "width_of_hyperbolic_range_eV": 0.0, "absorption_of_a_small_sphere_in_water_um2_per_um3": {"400 to 700 nm": 21, "700 to 1350 nm": 6.8}, "mean_interband_ε2_from_800_to_2500_nm": 25}, "structure": {"origin_choice": 2, "cell": {"a": 4.844, "c": 11.214}, "sites": [["Ba", "2c", 0.25, 0.25, 0.2421], ["Au", "2a", 0.75, 0.25, 0], ["Au", "2c", 0.25, 0.25, 0.6303], ["Sn", "2b", 0.75, 0.25, 0.5], ["Sn", "2c", 0.25, 0.25, 0.876]], "relaxed_in": "r²SCAN", "starting_structure": "a measured one from the Crystallography Open Database"}, "ground_state": {"method": "r²SCAN", "program": "dft", "energy_above_hull_meV_per_atom": 0, "magnetic_order": "none"}, "notes_on_the_results": {"notes": ["The free electrons' plasma energy is 4.97 eV (5.5 across c and 3.6 along c). The plasmon is given for light polarised across c, where the crystal conducts best. With the transitions between bands, the lowest plasmon lies at 11.09 eV, where that polarisation's ε₁ rises through zero and ε₂, with the free electrons' part, is 1.1.", "For light polarised across c, the ε₂ of the transitions between bands is already over 1 at 0.3 eV, the lowest energy that is looked at, so no onset is given. A clear window, in which it stays under 1 just above the plasmon, is looked for only where the plasmon lies under 5 eV.", "At 633 nm, by axis, ε is −6.2 + 17i across c and −1.8 + 9.1i along c. Depending on the polarisation, it reflects 59% across c and 45% along c, a contrast of 14 points.", "The absorption of a small sphere of it in water has no strong, clear peak between 0.5 and 5 eV, but rises to 71 μm² per μm³ by 5 eV. The sphere's plasmon needs ε₁ near −3.5 and a small ε₂.", "From 2.07 eV to 3.08 eV, ε₁ is negative for one polarisation and positive for another, and that is the widest of several such stretches. But to count as hyperbolic it has to be larger in size than ε₂ in both, and no such range is 0.05 eV wide. Within that stretch it comes nearest at 2.36 eV, where ε is −4.6 + 13i across c and 3.4 + 10i along c.", "The remaining notes are on the crystal's structure and ground state.", "Learned potentials relaxed some other structures of this formula and put them higher, and DFT didn't calculate them, so one may still be lower."]}, "run_times": {"this_property": ["r²SCAN single point with independent-particle optics (10 atoms, 256 k-points, 83 empty bands): 23 min on 4 vCPUs (AMD EPYC)."]}}